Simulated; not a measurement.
{"formula": "Sr2NiIr3As4", "space_group": "P-4m2", "property": "plasma frequency and Fermi velocity", "method": {"name": "r²SCAN", "program": "The DFT code and BoltzTraP2 26.3.1", "known_error": "In our tests on 28 metals, its plasma frequencies missed the measured ones by 13% in the median and were mostly too high, most of all in the magnets Fe and FeSn, at 1.7 and 2.6 times the measured."}, "notes": ["BoltzTraP2 interpolated the bands from 720 irreducible k-points. The sums over the Fermi surface are at 300 K, without spin–orbit coupling. The plasma frequency is Drude's, unscreened. All electrons are taken to have one mean free path λ, which isn't calculated. Correlations that make electrons heavier are left out."], "values": {"plasma_frequency_eV": 3.84, "rms_fermi_velocity_1e5_m_per_s": 4.5, "resistivity_times_mean_free_path_1e-16_ohm_m2": 16.6, "lowest_plasma_frequency_eV": 2.33, "highest_plasma_frequency_eV": 4.41, "resistivity_times_mean_free_path_along_best_axis_1e-16_ohm_m2": 12.6, "resistivity_times_mean_free_path_along_worst_axis_1e-16_ohm_m2": 44.5}, "structure": {"cell": {"a": 4.374, "c": 9.755}, "sites": [["Sr", "2g", 0, 0.5, 0.2533], ["Ni", "1a", 0, 0, 0], ["Ir", "1b", 0.5, 0.5, 0], ["Ir", "2g", 0, 0.5, 0.6167], ["As", "1c", 0.5, 0.5, 0.5], ["As", "1d", 0, 0, 0.5], ["As", "2g", 0, 0.5, 0.8738]], "relaxed_in": "r²SCAN", "starting_structure": "a calculated one from the Alexandria database"}, "ground_state": {"method": "r²SCAN", "program": "dft", "energy_above_hull_meV_per_atom": 81, "magnetic_order": "none"}, "notes_on_the_results": {"notes": ["The plasma frequency is 4.41 eV in the ab plane and 2.33 along c, with a root mean square of 3.84. On their own k-mesh, these sums have 0.52 states per eV and atom at the Fermi level.", "The resistivity times λ is 12.6 × 10⁻¹⁶ Ω m² in the ab plane and 44.5 along c, with a harmonic mean of 16.6."]}, "run_times": {"this_property": ["r²SCAN single point with band energies (10 atoms, 256 k-points, bands at 50 k-points): 21 s on 4 vCPUs (AMD EPYC).", "r²SCAN single point with band energies, 6 runs (10 atoms, 256 k-points): from 21 s (bands at 126 k-points) to 47 s (bands at 320 k-points) on 16 vCPUs (AMD EPYC), summing to 2.9 min.", "BoltzTraP2, band interpolation and Boltzmann transport, 4 runs (10 atoms, 7 bands): from 4 s (50 irreducible k-points) to 8 s (720 irreducible k-points) on 4 vCPUs (Intel Xeon), summing to 22 s.", "Together these used 50 vCPU-minutes."]}}